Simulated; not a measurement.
{"formula": "MgNi2Ga2", "space_group": "P-3m1", "property": "orbital make-up of the electronic states", "method": {"name": "r²SCAN, with Löwdin's projections of the states", "program": "our DFT code", "known_error": "In our tests on 61 crystals, our DFT code and VASP agreed within 0.05 eV on a centre and 1 point on a share nine times in ten, but another choice of orbitals often changes a share by 10 to 60% of itself, and typically moves a centre by 0.1 eV, or by 0.3 for an early metal's d and 0.7 for a metal's p."}, "notes": ["Our DFT code projects the states on free atoms' orbitals, made orthogonal by Löwdin's method, and our own script averages over energy, so counts and shares are approximate.", "A shell's centre is the mean energy of the middle 80% of its filled states, over all its element's atoms, and its marks are the means around their 10% and 90% points. Its count includes its share of the bonds, so a formally empty shell has one too.", "Energies are from the Fermi level, and states are counted down to −12 eV, or −17 for Ga 4s and Ga 4p. A shell may have gaps between its marks, so its centre is a mean and needn't be a level. Weight in a distant band can pull a mark far out, and the centre too.", "Densities of states are of both spins, and are converged to about 5%, except beside narrow peaks and in dips. Those at the Fermi level are averaged over about 0.1 eV, so beside a steep edge they take in its tail.", "The rest of the states lies in shells that aren't named, such as most elements' outer s, or in no orbital, as between the atoms. Most metals' empty p shells aren't projected on, so their neighbours' counts and shares take in part of that weight."], "values": {"filled_shells": {"Ni 3d": {"electrons_per_atom": 9.0, "centre_eV": -1.79, "lower_mark_eV": -3.1, "upper_mark_eV": -0.8}, "Ga 4s": {"electrons_per_atom": 1.2, "centre_eV": -6.71, "lower_mark_eV": -9.3, "upper_mark_eV": -2.8}, "Ga 4p": {"electrons_per_atom": 2.5, "centre_eV": -3.32, "lower_mark_eV": -7.3, "upper_mark_eV": -0.6}}, "states_at_the_fermi_level_per_eV_per_atom": 0.43, "mean_states_per_eV_per_atom_in_ranges_from_the_fermi_level": {"−1.5 to 0 eV": 1.21, "−0.3 to 0 eV": 0.58, "0 to 0.3 eV": 0.36, "0 to 1.5 eV": 0.26}, "shares_at_the_fermi_level_percent": {"Ni 3d": 46, "Ga 4p": 36, "Ga 4s": 5, "the rest": 13}, "states_at_the_fermi_level_per_eV_per_atom_of_its_element": {"Ni 3d": 0.49, "Ga 4s": 0.058, "Ga 4p": 0.39}}, "structure": {"cell": {"a": 4.165, "c": 4.772}, "sites": [["Mg", "1a", 0, 0, 0], ["Ni", "2d", "1/3", "2/3", 0.1511], ["Ga", "2d", "1/3", "2/3", 0.6489]], "relaxed_in": "r²SCAN", "starting_structure": "a calculated one from the Alexandria database"}, "ground_state": {"method": "r²SCAN", "program": "our DFT code", "energy_above_hull_meV_per_atom": 71, "magnetic_order": "none"}, "notes_on_the_results": {"notes": ["Within 1.5 eV of the Fermi level the density of states, per eV and atom and averaged over about 0.1 eV, is highest (3.34) at −1.25 eV. It stays above half of that from −1.53 to −1.07 eV, which reaches beyond those 1.5 eV. Within 1.5 eV of the Fermi level it is lowest (0.17) at the upper end of that range."]}, "run_times": {"this_property": ["Our DFT code, r²SCAN single point with density of states (5 atoms, 800 k-points, 4,536-point k-mesh for the density of states): 28 s on 4 vCPUs (AMD EPYC)."]}}